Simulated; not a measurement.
{"formula": "Cs2K2TeO5", "space_group": "P4_2/mnm", "property": "phonon spectrum", "method": {"name": "harmonic phonons by finite displacements in r²SCAN", "program": "The DFT code for the forces and phonopy 4.13 for the interpolation, with our own scripts for the force constants and sums", "known_error": "In our tests of r²SCAN on insulators without moments, the highest optical frequency at Γ, without any longitudinal shift, was typically 1.3% from the measured one (91 crystals) and the entropy at 298 K 1.2% (62), with nine in ten within about 6 and 4%, but one soft polar mode was 30% too low."}, "notes": ["The force constants are from frozen waves at 6 distinct wavevectors, on a superlattice that is at least 18 Å across.", "The LO–TO splitting is from Born charges and ε∞ found by perturbation theory with r²SCAN.", "The optical frequencies at Γ are without the shift of the longitudinal modes.", "The sums over the modes are given whether or not the crystal survives to each temperature, and leave out anharmonicity and thermal expansion.", "An instability between the calculated wavevectors could be missed, as could a weak one to a uniform strain.", "The Debye temperature is that of a Debye spectrum with the same mean frequency, and can lie far from the usual one, which rests on the sound waves.", "The dispersion's lines are in the reciprocal axes of the conventional cell, and run from Γ up to the wave that doubles the primitive cell. A point with * is interpolated, which is least sure for the lowest branches, and can make a real mode imaginary. At ζ = 0 the longitudinal modes have their shift for that direction. Only the lowest and the highest modes are listed, and … stands for the rest.", "The values leave out spin–orbit coupling.", "The remaining notes are on the crystal's structure and ground state.", "The gap in r²SCAN is typically 20 to 30% too narrow, by our tests."], "structure": {"cell": {"a": 9.178, "c": 9.624}, "sites": [["Cs", "4d", 0, 0.5, 0.25], ["Cs", "4f", 0.165, 0.165, 0], ["K", "8j", 0.3754, 0.3754, 0.2168], ["Te", "4g", 0.3098, 0.6902, 0], ["O", "4g", 0.1655, 0.8345, 0], ["O", "8i", 0.2314, 0.4992, 0], ["O", "8j", 0.1778, 0.1778, 0.3001]], "relaxed_in": "r²SCAN", "starting_structure": "a measured one from the Crystallography Open Database"}, "values": {"has_imaginary_modes": false, "highest_frequency_cm-1": 713, "optical_frequencies_at_gamma_cm-1": [20, 44, 46, 49, 49, 50, 50, 50, 52, 52, 53, 55, 57, 57, 59, 62, 62, 63, 63, 74, 75, 75, 77, 80, 81, 81, 83, 84, 92, 92, 95, 102, 102, 102, 113, 116, 119, 125, 125, 125, 133, 133, 139, 139, 139, 139, 142, 150, 152, 155, 157, 157, 158, 160, 160, 160, 160, 167, 171, 171, 173, 173, 175, 175, 175, 180, 188, 191, 191, 196, 200, 206, 218, 232, 235, 252, 252, 351, 351, 361, 363, 369, 369, 371, 376, 376, 378, 388, 390, 393, 393, 412, 424, 430, 430, 433, 435, 566, 572, 572, 598, 598, 598, 604, 609, 648, 658, 661, 661, 662, 663, 663, 668, 692, 692, 698, 705], "highest_longitudinal_frequency_at_gamma_cm-1": 712, "frequencies_at_zone_boundary_cm-1": {"X": [26, 26, 35, 35, 44, 44, 50, 50, 51, 51, 53, 53, 55, 55, 57, 57, 58, 58, 60, 60, 65, 65, 73, 73, 75, 75, 78, 78, 88, 88, 90, 90, 100, 100, 101, 101, 105, 105, 109, 109, 129, 129, 131, 131, 141, 141, 141, 141, 146, 146, 148, 148, 151, 151, 157, 157, 157, 157, 160, 160, 166, 166, 173, 173, 178, 178, 179, 179, 190, 190, 195, 195, 199, 199, 204, 204, 238, 238, 249, 249, 350, 350, 365, 365, 373, 373, 378, 378, 381, 381, 392, 392, 395, 395, 418, 418, 425, 425, 438, 438, 568, 568, 585, 585, 598, 598, 603, 603, 649, 649, 662, 662, 667, 667, 678, 678, 697, 697, 710, 710], "Z": [31, 31, 31, 31, 38, 38, 52, 52, 52, 52, 53, 53, 57, 57, 57, 57, 62, 62, 66, 66, 74, 74, 74, 74, 76, 76, 77, 77, 78, 78, 96, 96, 97, 97, 104, 104, 106, 106, 107, 107, 117, 117, 129, 129, 131, 131, 136, 136, 140, 140, 152, 152, 156, 156, 163, 163, 164, 164, 167, 167, 169, 169, 171, 171, 173, 173, 179, 179, 187, 187, 190, 190, 206, 206, 209, 209, 233, 233, 250, 250, 351, 351, 363, 363, 364, 364, 374, 374, 381, 381, 394, 394, 396, 396, 430, 430, 430, 430, 438, 438, 558, 558, 570, 570, 611, 611, 646, 646, 653, 653, 662, 662, 663, 663, 666, 666, 692, 692, 701, 701], "R": [35, 35, 40, 40, 44, 44, 47, 47, 52, 52, 52, 52, 56, 56, 57, 57, 59, 59, 62, 62, 72, 72, 73, 73, 76, 76, 80, 80, 83, 83, 92, 92, 101, 101, 103, 103, 107, 107, 112, 112, 122, 122, 129, 129, 139, 139, 141, 141, 148, 148, 150, 150, 152, 152, 156, 156, 157, 157, 162, 162, 171, 171, 172, 172, 175, 175, 182, 182, 190, 190, 193, 193, 198, 198, 204, 204, 237, 237, 247, 247, 351, 351, 362, 362, 367, 367, 370, 370, 386, 386, 389, 389, 404, 404, 421, 421, 432, 432, 436, 436, 559, 559, 565, 565, 615, 615, 617, 617, 650, 650, 661, 661, 668, 668, 678, 678, 698, 698, 706, 706], "M": [39, 39, 41, 41, 41, 41, 46, 46, 49, 49, 52, 52, 55, 55, 62, 62, 63, 63, 63, 63, 64, 64, 70, 70, 70, 70, 74, 74, 87, 87, 95, 95, 102, 102, 102, 102, 105, 105, 106, 106, 128, 128, 135, 135, 136, 136, 141, 141, 142, 142, 147, 147, 152, 152, 154, 154, 164, 164, 164, 164, 169, 169, 169, 169, 176, 176, 185, 185, 191, 191, 193, 193, 201, 201, 206, 206, 229, 229, 252, 252, 351, 351, 362, 362, 374, 374, 377, 377, 380, 380, 393, 393, 398, 398, 416, 416, 423, 423, 439, 439, 573, 573, 575, 575, 600, 600, 600, 600, 646, 646, 663, 663, 676, 676, 677, 677, 694, 694, 713, 713], "A": [40, 40, 41, 41, 46, 46, 47, 47, 50, 50, 50, 50, 58, 58, 59, 59, 60, 60, 62, 62, 69, 69, 71, 71, 72, 72, 75, 75, 77, 77, 89, 89, 104, 104, 105, 105, 108, 108, 122, 122, 129, 129, 133, 133, 137, 137, 140, 140, 146, 146, 146, 146, 155, 155, 157, 157, 158, 158, 164, 164, 170, 170, 172, 172, 173, 173, 185, 185, 190, 190, 190, 190, 192, 192, 209, 209, 229, 229, 251, 251, 353, 353, 362, 362, 363, 363, 369, 369, 384, 384, 391, 391, 413, 413, 418, 418, 423, 423, 439, 439, 559, 559, 561, 561, 612, 612, 613, 613, 646, 646, 663, 663, 676, 676, 677, 677, 693, 693, 713, 713]}, "dispersion_cm-1": {"(ζ, 0, 0)": {"ζ = 0": [0, 0, 0, 20, 44, 46, 49, 50, 50, 50, 50, 52, 53, 53, 55, 57, 57, 59, 62, 62, 63, "…", 681, 693, 698, 705, 712], "ζ = 1/4*": [14, 19, 27, 32, 42, 44, 45, 50, 51, 51, 52, 53, 53, 54, 56, "…", 680, 694, 698, 707, 712], "ζ = 1/2": [26, 26, 35, 35, 44, 44, 50, 50, 51, 51, 53, 53, 55, 55, 57, 57, 58, 58, 60, 60, 65, 65, 73, 73, 75, 75, 78, 78, 88, 88, "…", 662, 662, 667, 667, 678, 678, 697, 697, 710, 710]}, "(ζ, ζ, 0)": {"ζ = 0": [0, 0, 0, 20, 44, 46, 49, 50, 50, 50, 50, 52, 53, 53, 55, 57, 57, 59, 62, 62, 63, "…", 681, 693, 698, 705, 712], "ζ = 1/4*": [23, 27, 32, 40, 42, 43, 46, 47, 51, 51, 51, 53, 53, 53, 55, "…", 681, 693, 696, 708, 713], "ζ = 1/2": [39, 39, 41, 41, 41, 41, 46, 46, 49, 49, 52, 52, 55, 55, 62, 62, 63, 63, 63, 63, 64, 64, 70, 70, 70, 70, 74, 74, 87, 87, "…", 663, 663, 676, 676, 677, 677, 694, 694, 713, 713]}, "(0, 0, ζ)": {"ζ = 0": [0, 0, 0, 20, 44, 46, 49, 49, 50, 50, 52, 52, 53, 53, 55, 57, 57, 59, 62, 62, 63, 63, 74, "…", 663, 663, 668, 693, 693, 698, 705], "ζ = 1/4*": [18, 18, 24, 37, 38, 45, 45, 51, 51, 52, 52, 52, 55, 57, 57, 57, 57, 60, 62, 62, 67, 67, "…", 664, 668, 692, 692, 699, 704], "ζ = 1/2": [31, 31, 31, 31, 38, 38, 52, 52, 52, 52, 53, 53, 57, 57, 57, 57, 62, 62, 66, 66, 74, 74, 74, 74, 76, 76, 77, 77, 78, 78, "…", 662, 662, 663, 663, 666, 666, 692, 692, 701, 701]}}, "density_of_states": {"bin_width_cm-1": 40, "percent_of_modes": [3, 20, 10, 14, 13, 4, 2, 0, 2, 9, 6, 0, 0, 0, 3, 3, 7, 3]}, "mean_frequency_cm-1": 252, "mean_frequency_by_element_cm-1": {"Cs": 63, "K": 148, "Te": 233, "O": 374}, "debye_temperature_of_the_mean_frequency_K": 484, "widest_gap_cm-1": 117, "branch_groups": [{"branches": 76, "range_cm-1": [0, 218], "kinetic_energy_percent": {"Cs": 32, "K": 31, "O": 27, "Te": 10}}, {"branches": 2, "range_cm-1": [229, 238], "kinetic_energy_percent": {"O": 95}}, {"branches": 2, "range_cm-1": [247, 254], "kinetic_energy_percent": {"O": 97}}, {"branches": 20, "range_cm-1": [350, 441], "kinetic_energy_percent": {"O": 88, "Te": 11}}, {"branches": 16, "range_cm-1": [558, 681], "kinetic_energy_percent": {"O": 91}}, {"branches": 4, "range_cm-1": [692, 713], "kinetic_energy_percent": {"O": 91}}], "zero_point_energy_meV_per_atom": 46.9, "vibrational_free_energy_meV_per_atom": {"50 K": 46, "100 K": 42, "200 K": 23, "298 K": -5, "600 K": -130, "1000 K": -352}, "vibrational_entropy_J_per_K_mol_atoms": {"50 K": 4.9, "100 K": 12.2, "200 K": 23.2, "298 K": 31.2, "600 K": 47.0, "1000 K": 59.4}, "isochoric_heat_capacity_J_per_K_mol_atoms": {"50 K": 7.7, "100 K": 13.3, "200 K": 18.6, "298 K": 21.2, "600 K": 23.8, "1000 K": 24.5}, "isochoric_specific_heat_at_298_K_J_per_g_K": 0.384, "mean_on_site_force_constant_N_per_m": {"Cs": 36, "K": 55, "Te": 731, "O": 172}, "rms_displacement_along_one_axis_at_298_K_Å": {"Cs": 0.143, "K": 0.122, "Te": 0.09, "O": 0.128}, "rms_displacement_along_one_axis_at_0_K_Å": {"Cs": 0.048, "K": 0.058, "Te": 0.034, "O": 0.067}, "rms_displacement_by_axis_at_298_K_Å": {"Cs": {"c": 0.134, "perpendicular to c": 0.146}, "K": {"c": 0.115, "perpendicular to c": 0.125}, "Te": {"c": 0.078, "perpendicular to c": 0.096}, "O": {"c": 0.106, "perpendicular to c": 0.138}}}, "ground_state": {"method": "r²SCAN", "program": "dft", "energy_above_hull_meV_per_atom": 0, "magnetic_order": "none"}, "notes_on_the_results": {"notes": ["The zone's boundary is listed only where a wave doubles the cell. The softest mode there has 57% of its kinetic energy on Cs, 19% on Te, 13% on O and 11% on K, and moves the atoms mostly perpendicular to c. Cs moves furthest."]}, "run_times": {"this_property": ["r²SCAN single point (40 atoms, 32 k-points): 46 s on 4 vCPUs (AMD EPYC).", "r²SCAN single point, 83 runs: from 19 s (40 atoms, 32 k-points) to 2.3 min (80 atoms, 16 k-points) on 16 vCPUs, summing to 68 min.", "r²SCAN DFPT permittivity and Born charges with their ground state (40 atoms, 3×3×3 k-mesh, further k-points of its own for the field's response): 27 s on 16 vCPUs (AMD EPYC).", "phonopy, phonon spectrum and thermal properties from given force constants (40 atoms): 6 s on 4 vCPUs (AMD EPYC).", "phonopy, phonon density of states from given force constants (40 atoms): 3 s on 4 vCPUs (AMD EPYC).", "phonopy, phonon dispersion from given force constants (40 atoms): 3 s on 4 vCPUs (AMD EPYC).", "Together these used 18 vCPU-hours."]}}